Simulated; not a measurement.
{"formula": "Ba4Se2BrCl", "space_group": "P2/m", "property": "Bader charges", "method": {"name": "r²SCAN+rVV10, with Bader's analysis of the density", "program": "our DFT code", "known_error": "In our tests on over 100 crystals, our DFT code's and VASP's mean charges of an element differed by 0.01 e in the median, and by about 0.3 e at most, in perchlorates, where our DFT code's match a calculation with all the electrons."}, "notes": ["A Bader charge is not an oxidation state: in a salt it's usually smaller, and in an alloy it also counts how the atoms share the space.", "Our own script averages the atoms' charges, and gives any maximum of the density on a bond between two like atoms of a non-metal or metalloid to those atoms.", "Electrons between the atoms, as in an electride, count as an atom's unless the density has a maximum there."], "structure": {"cell": {"a": 7.896, "b": 4.63, "c": 8.018, "beta": 109.9}, "sites": [["Ba", "2m", 0.2386, 0, 0.7427], ["Ba", "2n", 0.241, 0.5, 0.2507], ["Se", "1a", 0, 0, 0], ["Se", "1f", 0, 0.5, 0.5], ["Br", "1e", 0.5, 0.5, 0], ["Cl", "1g", 0.5, 0, 0.5]], "relaxed_in": "r²SCAN+rVV10", "starting_structure": "a calculated one from the Alexandria database"}, "values": {"mean_charges_e": {"Ba": 1.27, "Se": -1.57, "Br": -0.97, "Cl": -0.97}, "mean_basin_volumes_Å3": {"Ba": 30.0, "Se": 41.4, "Br": 38.9, "Cl": 34.1}}, "ground_state": {"method": "r²SCAN+rVV10", "program": "our DFT code", "energy_above_hull_meV_per_atom": 31, "magnetic_order": "none"}, "run_times": {"this_property": ["Our DFT code, r²SCAN+rVV10 single point with Bader charges (8 atoms, 336 k-points): 25 s on 16 vCPUs (Intel Xeon)."]}}